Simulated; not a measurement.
{"formula": "CsK2Pb2Br7", "space_group": "Imm2", "property": "Bader charges", "method": {"name": "r²SCAN+rVV10, with Bader's analysis of the density", "program": "our DFT code", "known_error": "In our tests on over 100 crystals, our DFT code's and VASP's mean charges of an element differed by 0.01 e in the median, and by about 0.3 e at most, in perchlorates, where our DFT code's match a calculation with all the electrons."}, "notes": ["Sites are numbered by element in the order of the structure's list, and are given only where an element's atoms differ by 0.05 e or more.", "A Bader charge is not an oxidation state: in a salt it's usually smaller, and in an alloy it also counts how the atoms share the space.", "Our own script averages the atoms' charges, and gives any maximum of the density on a bond between two like atoms of a non-metal or metalloid to those atoms.", "The values leave out spin–orbit coupling.", "The remaining notes are on the crystal's structure and ground state.", "Without spin–orbit coupling, the gap in r²SCAN+rVV10 of a halide of Tl or Pb is typically about 10% too narrow.", "With spin–orbit coupling a gap in r²SCAN+rVV10 is usually too narrow, so it needn't be nearer the real one than the gap without."], "caution": "The crystal's structure or ground state is in some doubt; see the notes after the results.", "structure": {"cell": {"a": 6.136, "b": 24.249, "c": 6.173}, "sites": [["Cs", "2a", 0, 0, 0], ["K", "4d", 0, 0.2512, 0.4759], ["Pb", "4d", 0, 0.3816, 0.9811], ["Br", "2b", 0, 0.5, 0.9252], ["Br", "4d", 0, 0.1138, 0.4728], ["Br", "4d", 0, 0.2563, 0.9761], ["Br", "4d", 0, 0.3881, 0.4551]], "relaxed_in": "r²SCAN+rVV10", "starting_structure": "a calculated one from the Alexandria database"}, "values": {"mean_charges_e": {"Cs": 0.9, "K": 0.82, "Pb": 1.19, "Br": -0.7}, "charges_of_unlike_sites_e": {"Br1": -0.66, "Br2": -0.7, "Br3": -0.74, "Br4": -0.69}, "mean_basin_volumes_Å3": {"Cs": 45.7, "K": 20.3, "Pb": 25.9, "Br": 44.3}}, "ground_state": {"method": "r²SCAN+rVV10", "program": "our DFT code", "energy_above_hull_meV_per_atom": 62, "magnetic_order": "none"}, "notes_on_the_results": {"notes": ["The basins leave out 2% of the cell, where the density is under 0.001 electrons per bohr³.", "The remaining notes are on the crystal's structure and ground state.", "The crystal's relaxation moved far from the starting structure."]}, "run_times": {"this_property": ["Our DFT code, r²SCAN+rVV10 single point with Bader charges (12 atoms, 120 k-points): 25 s on 16 vCPUs (Intel Xeon)."]}}